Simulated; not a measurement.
{"formula": "NdTaO4", "space_group": "C2/c", "property": "refractive index and optical absorption", "method": {"name": "r²SCAN by independent particles, moved to HSE06's gap, without excitons, local fields, phonons or spin–orbit coupling", "program": "our DFT code"}, "notes": ["The 4f electrons of Nd are held in the core, so every transition from or to them is missing, and the real crystal can absorb light below these onsets.", "The onsets share the error of HSE06's gap. In our tests on 35 oxides of early transition metals to which it gave over 4 eV, HSE06's gap was always wider than the measured one, mostly an edge of absorption, by 1.0 eV on average.", "Coordinates of k are in the reciprocal axes of the conventional cell.", "The remaining notes are on the crystal's structure and ground state.", "Nd is calculated as trivalent, with its 4f electrons held in the core, so their moment and levels are left out. Its PAW file is pslibrary's, regenerated with an added f projector that was set by agreement with VASP.", "The gap in r²SCAN is usually too narrow, but the 4f levels that are left out, above all Pr's and Tb's, can really lie inside a wide gap, and make the real one narrower still.", "The ground state's values with spin–orbit coupling are our DFT code's without it, plus the changes that VASP finds in r²SCAN, since our DFT code can't add it with our PAW files that hold 4f electrons in the core."], "values": {"refractive_index_at_long_wavelengths": 2.03, "electronic_permittivity": 4.13, "refractive_index_at_589_nm": 2.07, "refractive_index_at_589_nm_by_polarisation": {"along b": 2.04, "at 56° from a": 2.04, "at 16° from c": 2.12}, "birefringence_at_long_wavelengths": 0.077, "birefringence_at_589_nm": 0.083, "abbe_number": 43, "onset_of_direct_absorption_at_1_per_μm_eV": 5.94, "onset_above_band_gap_eV": 0.25, "onset_of_direct_absorption_at_10_per_μm_eV": 6.25, "direct_absorption_at_589_nm_per_μm": 0, "efficiency_of_an_ideal_solar_cell_0.5_μm_thick_by_direct_absorption_percent": 0.0}, "structure": {"cell": {"a": 7.175, "b": 11.302, "c": 5.135, "beta": 130.03}, "sites": [["Nd", "4e", 0, 0.1316, 0.25], ["Ta", "4e", 0, 0.5995, 0.25], ["O", "8f", 0.15, 0.294, 0.6602], ["O", "8f", 0.2356, 0.4684, 0.1993]], "relaxed_in": "r²SCAN", "starting_structure": "a measured one from the Crystallography Open Database"}, "measured": ["The measured electronic permittivity is 4.57, at room temperature, by infrared reflectivity, on a polycrystal (Dias et al., Journal of Alloys and Compounds, 2017)."], "ground_state": {"method": "r²SCAN", "program": "our DFT code", "energy_above_hull_meV_per_atom": 0, "magnetic_order_without_4f_moments": "none"}, "notes_on_the_results": {"notes": ["Every transition is moved up by 1.08 eV, which makes the least direct gap 5.87 eV, as in HSE06. The band gap in HSE06 is 5.69 eV, and without phonons nothing is absorbed between the two.", "The transition across r²SCAN's least direct gap, at a point near k = (0, 0.85, 0), is weak: its Kane energy 2|p|²/m is 0.19 eV, as a mean over polarisations. The first transition at that point whose mean Kane energy is 1 eV or more lies 0.10 eV higher.", "Some polarisation reaches 1 per μm at 5.90 eV, and at 6.16 eV all of them do, a spread of 0.26 eV. The first polarisation lies at 65° from a and the last along b, 90° apart.", "Up to 13 eV, the mean ε₂, smoothed, has peaks of 5.0 at 7.8 eV and 6.5 at 10.6 eV."], "on_the_method": {"known_error": "We have no test with 4f electrons held in the core, and in our tests on 54 other crystals with direct gaps over 1.2 eV, it missed the refractive index measured below the gap by 3% on average."}}, "run_times": {"this_property": ["Our DFT code, HSE06 single point with band energies (12 atoms, 32 k-points, bands at 7 k-points): 58 s on 16 vCPUs (AMD EPYC).", "Our DFT code, r²SCAN single point with independent-particle optics, 2 runs (12 atoms, 120 k-points): 15 s (1 k-point for the optics, 43 empty bands) and 2.9 min (56 empty bands) on 4 vCPUs (AMD EPYC).", "Together these used 28 vCPU-minutes."]}}